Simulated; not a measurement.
{"formula": "Ra2AmIrO6", "space_group": "Fm-3m", "property": "relaxed structure and formation energy", "method": {"name": "r²SCAN", "program": "dft", "known_error": "On compounds of Pa to Cm in our tests, with or without rVV10, it missed over 50 measured formation enthalpies by 0.07 to 0.08 eV per atom and 147 volumes by 2.2% on average."}, "notes": ["DFT took every step of the relaxation. No distortion of lower symmetry was looked for, except any that an order of spins or orbitals brings, so the crystal may be unstable against one.", "The values with spin–orbit coupling rest on a further run, with no atom moved and the spins started along c. All the others leave it out. With Pa to Cm we haven't tested the coupling's effect on the formation energy against measurement, and it can differ much between functionals and between programs.", "The hull is built from a list of measured and predicted phases of these elements, in the same method. Most of those were relaxed by a learned potential and then loosely by DFT, which in a few left the potential's cell as it was.", "In our tests the cohesive energies of 22 transition metals missed by 0.4 eV per atom on average, and a compound carries its elements' errors in proportion.", "In our tests the cohesive energies of Th to Cm missed by up to 1 eV per atom.", "The density takes Am's mass number as 243.", "The states at the Fermi level are averaged over about 0.1 eV.", "Nearly all the compounds of Am and Ra from which the hull is built are copies of like elements' compounds, so a missing competing phase is likelier than usual.", "A partly filled 5f shell has several states in r²SCAN, and a calculation can end in one that is up to 0.1 eV per atom above the lowest, with another gap and another ranking of the magnetic orders. In our tests against measurement, r²SCAN bound trivalent americium too weakly, by about 0.8 eV for each Am atom, and tetravalent by 0.4. So it can make americium divalent where it really isn't.", "The moments on americium are the spins alone, without the orbital moment. In trivalent americium, the usual kind, the orbital moment cancels the spin, so americium may really have no moment.", "Radium and americium have no stable isotopes, so this crystal is radioactive.", "Without a U, r²SCAN can turn an insulating oxide or halide with moments into a metal.", "The magnetic orders were compared without spin–orbit coupling, which is strong on Ir, and can change which is lowest.", "r²SCAN can give a metal moments that are too large, or that the real one lacks, and can choose the wrong order."], "caution": "Some of these results are doubtful; see the notes after them.", "values": {"formation_energy_eV_per_atom": -2.416, "energy_above_hull_meV_per_atom": 3, "cohesive_energy_eV_per_atom": 5.35, "band_gap_eV": 0.0, "states_at_fermi_level_per_eV_per_atom": 0.22, "unenhanced_sommerfeld_coefficient_mJ_per_K2_per_mol_of_atoms": 0.52, "density_g_per_cm3": 10.63, "volume_Å3_per_atom": 15.36, "magnetic_order": "ferrimagnetic", "kind_of_order_is_decided_in_this_method": true, "net_moment_μB_per_formula_unit": 4.0, "formation_energy_with_spin_orbit_eV_per_atom": -2.462, "band_gap_with_spin_orbit_eV": 0.0, "states_at_fermi_level_with_spin_orbit_per_eV_per_atom": 0.24, "dimensions_of_bonding": 3, "is_polar": false, "nearest_neighbours_Å": {"Ir–O": 2.0, "Am–O": 2.25, "Ra–O": 3.01}, "neighbours": {"Ra": "12 O at 3.01 Å [RaO₁₂ cuboctahedron]", "Am": "6 O at 2.25 Å [AmO₆ octahedron]", "Ir": "6 O at 2.00 Å [IrO₆ octahedron]", "O": "1 Ir at 2.00 Å, 1 Am at 2.25 Å and 4 Ra at 3.01 Å"}, "shortest_distances_of_other_pairs_Å": {"Ra–Am": 3.68, "Ra–Ir": 3.68}, "lowest_mixture_of_other_formulas": [{"formula": "Ra4AmIr3O12", "space_group": "C2/m", "share_of_atoms": 0.667, "formation_energy_eV_per_atom": -2.116, "structure_is_by_analogy": true}, {"formula": "RaAmO3", "space_group": "R-3c", "share_of_atoms": 0.333, "formation_energy_eV_per_atom": -3.024, "structure_is_by_analogy": true}], "energy_above_that_mixture_meV_per_atom": 3}, "structure": {"cell": {"a": 8.501}, "sites": [["Ra", "8c", 0.25, 0.25, 0.25], ["Am", "4a", 0, 0, 0], ["Ir", "4b", 0.5, 0.5, 0.5], ["O", "24e", 0.2651, 0, 0]], "relaxed_in": "r²SCAN", "before_relaxation": {"source": "a guess, made by putting other elements into another crystal's structure, with its cell estimated from like compounds, by learned potentials and a fit to DFT's volumes", "space_group": "Fm-3m", "cell": {"a": 8.535}, "sites": [["Ra", "8c", 0.25, 0.25, 0.25], ["Am", "4a", 0, 0, 0], ["Ir", "4b", 0.5, 0.5, 0.5], ["O", "24e", 0.2672, 0, 0]]}}, "notes_on_the_results": {"notes": ["Through its 12 O, Ra shares faces with 6 Ra, 4 Am and 4 Ir, and corners with 12 Ra. Through its 6 O, Am shares faces with 8 Ra, and corners with 6 Ir. Through its 6 O, Ir shares faces with 8 Ra, and corners with 6 Am.", "The formation energy is relative to bcc Ra, distorted double hcp Am (antiferromagnetic in r²SCAN, unlike the real metal), fcc Ir and O₂ molecules.", "No other structure of this formula was found to lie lower.", "The relaxed crystal is itself among the listed phases, one built by analogy with a form of Ba₂NdIrO₆.", "It has no gap, as the valence and conduction bands overlap, by at least 0.37 eV. r²SCAN puts the filled 5f levels of americium too high and the empty ones too low, which can close a gap, and then makes its magnetic order unreliable.", "With spin–orbit coupling it has no gap, as the valence and conduction bands, of both spins together, overlap by at least 0.20 eV. Without it there is none, as they overlap by at least 0.37 eV. The two overlaps come from different k-points, so a change in them needn't all be the coupling's."]}, "run_times": {"relaxation_and_ground_state": ["r²SCAN single point, 8 runs (spin-polarised): from 9 s (10 atoms, 128 k-points, light settings) to 66 s (20 atoms, 64 k-points, light settings) on 4 vCPUs, summing to 4.3 min.", "r²SCAN single point (40 atoms, 32 k-points, spin-polarised, light settings): 1.8 min on 16 vCPUs (Intel Xeon).", "r²SCAN relaxation (10 atoms, 6×6×6 k-mesh, spin-polarised, 6 steps): 26 s on 16 vCPUs (Intel Xeon).", "r²SCAN single point with band energies, 2 runs (10 atoms, 8×8×8 k-mesh, spin-polarised): 14 s (bands at 68 k-points) and 31 s (bands at 178 k-points) on 16 vCPUs (Intel Xeon).", "r²SCAN single point with band energies, 3 runs (10 atoms, 8×8×8 k-mesh, spin-polarised): from 36 s (bands at 21 k-points) to 61 s (bands at 16 k-points) on 4 vCPUs (Intel Xeon), summing to 2.5 min.", "r²SCAN single point with density of states (10 atoms, 5×5×5 k-mesh, 10×10×10 k-mesh for the density of states, spin-polarised): 43 s on 4 vCPUs (Intel Xeon).", "r²SCAN+SOC single point with density of states (10 atoms, 5×5×5 k-mesh, 10×10×10 k-mesh for the density of states): 2.5 min on 16 vCPUs (Intel Xeon).", "r²SCAN+SOC single point with band energies (10 atoms, 5×5×5 k-mesh, bands at 14 k-points): 77 s on 16 vCPUs (Intel Xeon).", "Together these used 2.3 vCPU-hours."]}}